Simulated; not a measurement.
{"formula": "C10H6Cl2N2O2", "space_group": "P2_1/c", "property": "effective masses", "method": {"name": "r²SCAN+rVV10 without spin–orbit coupling or phonons, as the bare bands' conductivity masses, averaged over each edge's carriers at 300 K", "program": "The DFT code and BoltzTraP2 26.3.1"}, "notes": ["A carrier's mass is the harmonic mean over directions.", "The distance to the next band is the least at one k-point, among the states within 0.1 eV of the edge.", "Values are capped at 50 mₑ. A heavier mass is only rough, and the interpolation's noise can make it far too light.", "Coordinates of k are in the reciprocal axes of the conventional cell.", "The remaining notes are on the crystal's structure and ground state.", "In a crystal of molecules, the gap in r²SCAN+rVV10 was typically 35 to 45% narrower than by G₀W₀ in our tests."], "caution": "Some of these results are doubtful; see the notes after them.", "structure": {"cell": {"a": 7.307, "b": 4.299, "c": 17.204, "beta": 113.64}, "sites": [["C", "4e", 0.0141, 0.098, 0.078], ["C", "4e", 0.1381, 0.7, 0.4986], ["C", "4e", 0.1602, 0.6119, 0.5789], ["C", "4e", 0.1699, 0.5873, 0.8908], ["C", "4e", 0.2682, 0.108, 0.3487], ["H", "4e", 0.1598, 0.2138, 0.2911], ["H", "4e", 0.2766, 0.6966, 0.6367], ["H", "4e", 0.3651, 0.2194, 0.8918], ["O", "4e", 0.2565, 0.5989, 0.9775], ["N", "4e", 0.0127, 0.7413, 0.3552], ["Cl", "4e", 0.4255, 0.6326, 0.8142]], "relaxed_in": "r²SCAN+rVV10", "starting_structure": "a measured one from the Crystallography Open Database"}, "values": {"electron_mass_mₑ": 1.6, "electron_masses_by_direction_mₑ": {"at 12° from [10−1]": 0.73, "along b": 2.6, "at 31° from the normal to the bc plane": 16}, "electron_density_of_states_mass_mₑ": 2.6, "effective_density_of_conduction_states_at_300_K_per_cm3": 1.1e+20, "conduction_bottom_at": "zone-boundary point k = (0.5, 0, 0)", "distance_to_the_next_conduction_band_eV": 0.0, "hole_mass_mₑ": 3.0, "hole_masses_by_direction_mₑ": {"along b": 1.2, "along a": 5.7, "normal to the ab plane": "over 50"}, "hole_density_of_states_mass_mₑ": 5.3, "effective_density_of_valence_states_at_300_K_per_cm3": 3.1e+20, "valence_top_at": "zone-boundary point k = (0.5, 0.5, −0.5)", "distance_to_the_next_valence_band_eV": 0.0}, "ground_state": {"method": "r²SCAN+rVV10", "program": "dft", "energy_above_hull_meV_per_atom": 312, "magnetic_order": "none"}, "notes_on_the_results": {"notes": ["Holes, whose edge lies at the zone-boundary point k = (0.5, 0.5, −0.5): 1.23 mₑ along b, 5.68 along a and 1500 normal to the ab plane, with a harmonic mean of 3.03. Their density-of-states mass, with all bands and valleys, is 5.34 mₑ. Two bands meet at the edge, to within 5 meV."], "on_the_method": {"known_error": "We have no test on crystals of molecules or on bands as narrow as its holes', whose masses depend strongly on the functional, and whose real carriers often hop as small polarons."}}, "run_times": {"this_property": ["r²SCAN+rVV10 single point with band energies, 7 runs (44 atoms, 24 k-points): from 5 s (bands at 1 k-point) to 29 s (bands at 320 k-points) on 16 vCPUs (AMD EPYC), summing to 2.2 min.", "BoltzTraP2, band interpolation and Boltzmann transport (44 atoms, 6 bands, 698 irreducible k-points): 18 s on 4 vCPUs (Intel Xeon).", "Together these used 36 vCPU-minutes."]}}